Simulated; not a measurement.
{"formula": "BiMgF5", "space_group": "P2_1/c", "property": "spin–orbit splittings at the band edges", "method": {"name": "r²SCAN with spin–orbit coupling", "program": "dft", "known_error": "In our tests on 11 semiconductors with no atom heavier than tellurium, r²SCAN's split-off energies were typically 5% under the measured ones (in Carrier and Wei, arXiv:cond-mat/0403409), while its gaps are usually too narrow, and its spin splittings have had only one test against measurement (Sakano et al., arXiv:1205.3005)."}, "notes": ["The bands, and so the gap, were made self-consistent with spin–orbit coupling, with no atom moved.", "The crystal has an inversion, which with time reversal keeps every level twofold, so no band's spins are split.", "Coordinates of k are in the reciprocal axes of the conventional cell.", "The remaining notes are on the crystal's structure and ground state.", "Without spin–orbit coupling, the gap in r²SCAN of a compound of Pb, Bi or Po can be far wider than the real one, as it is in PbTe and Bi₂Te₃.", "With spin–orbit coupling a gap in r²SCAN is usually too narrow, so it needn't be nearer the real one than the gap without."], "values": {"r²SCAN_gap_without_the_coupling_eV": 5.49, "r²SCAN_gap_with_the_coupling_eV": 4.95, "valence_top_at": "near k = (0.33, 0, 0)", "conduction_bottom_at": "Γ", "valence_spin_splitting_meV": 0, "valence_spin_splitting_coefficient_α_eV_Å": 0, "conduction_spin_splitting_meV": 0, "conduction_spin_splitting_coefficient_α_eV_Å": 0}, "structure": {"cell": {"a": 4.926, "b": 9.807, "c": 8.153, "beta": 95.11}, "sites": [["Bi", "4e", 0.0495, 0.2406, 0.3997], ["Mg", "4e", 0.4518, 0.508, 0.3065], ["F", "4e", 0.1298, 0.6292, 0.3277], ["F", "4e", 0.2299, 0.1483, 0.6998], ["F", "4e", 0.234, 0.6071, 0.7003], ["F", "4e", 0.3455, 0.1028, 0.0027], ["F", "4e", 0.443, 0.1257, 0.3679]], "relaxed_in": "r²SCAN", "starting_structure": "a calculated one from the Alexandria database"}, "ground_state": {"method": "r²SCAN", "program": "dft", "energy_above_hull_meV_per_atom": 69, "magnetic_order": "none"}, "notes_on_the_results": {"notes": ["Without the coupling, neither edge is a threefold level that lies clear of the other bands, so no split-off energy is given.", "The remaining notes are on the crystal's structure and ground state.", "Another structure of this formula, one from the Materials Project in space group C2/c, lies 8 meV per atom below the crystal."]}, "run_times": {"this_property": ["r²SCAN+SOC single point with band energies (28 atoms, 36 k-points, with a search for the band edges over many further k-points): 35 s on 16 vCPUs (Intel Xeon)."]}}